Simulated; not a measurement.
{"material": "amorphous Hf₇₈Si₂₂ oxide", "nominal_atomic_percent": {"Hf": 26.0, "O": 66.67, "Si": 7.33}, "how_its_cells_were_made": "The learned potential PET-MAD-S 1.6 cooled 6 melts of about 100 atoms (starting temperature 4200 to 4500 K) at 93 to 99 K/ps, with its pressure corrected to DFT's, to 45% of their starting temperature, and then to 300 K in a few ps. VASP, in r²SCAN+rVV10 without spin, then relaxed each glass's atoms and volume at 0 K. Springs kept the hot anions from pairing. So fast a quench leaves more disorder than a real glass has, and the composition may really crystallise or unmix.", "cell": "Number 5 of 6. One cell's values scatter about the glass's.", "atoms_in_the_cell": {"Hf": 26, "O": 68, "Si": 8}, "structure": {"method": "A learned potential's quench, last relaxed in r²SCAN+rVV10 by our DFT code.", "cubic_cell_side_angstrom": 10.842, "positions_angstrom": {"Hf": [[10.33, 7.75, 8.72], [9.54, 7.69, 4.95], [9.15, 10.18, 1.85], [3.22, 5.03, 9.96], [2.28, 5.81, 6.99], [8.73, 7.01, 1.88], [9.54, 4.78, 6.98], [1.35, 8.8, 6.18], [3.79, 8.22, 9.17], [1.32, 2.88, 0.94], [8.95, 4.94, 10.32], [0.6, 5.01, 4.14], [10.38, 2.05, 4.1], [1.41, 10.18, 3.09], [2.63, 0.5, 8.01], [0.71, 10.28, 10.59], [7.03, 8.74, 10.29], [1.3, 6.88, 1.01], [9.72, 10.74, 7.39], [4.58, 3.11, 1.5], [6.43, 8.63, 3.69], [5.66, 6.71, 1.41], [8.0, 1.51, 10.52], [7.08, 7.91, 7.1], [6.16, 0.27, 7.83], [6.24, 4.37, 7.52]], "O": [[8.77, 8.61, 0.54], [10.11, 3.81, 5.09], [6.65, 1.36, 6.19], [7.84, 10.1, 7.32], [6.57, 10.63, 3.68], [1.32, 7.47, 7.76], [2.18, 4.27, 5.44], [5.35, 7.6, 10.41], [2.6, 2.23, 7.11], [8.16, 3.36, 0.28], [2.25, 8.31, 2.55], [4.38, 1.12, 8.98], [7.02, 6.62, 2.96], [2.96, 7.02, 10.72], [6.63, 2.16, 8.72], [0.24, 3.38, 2.71], [5.27, 8.75, 5.45], [8.72, 8.63, 3.16], [1.31, 0.89, 1.17], [3.27, 0.29, 2.86], [7.71, 0.87, 1.7], [1.07, 1.28, 9.23], [0.29, 6.03, 5.91], [3.73, 6.44, 8.3], [2.08, 5.93, 2.97], [10.2, 0.24, 3.29], [6.4, 8.7, 1.56], [1.7, 4.95, 0.52], [9.36, 1.39, 5.93], [2.67, 7.18, 5.18], [4.7, 5.0, 1.02], [2.55, 9.89, 9.63], [8.03, 2.07, 3.99], [5.73, 2.1, 0.22], [4.53, 7.28, 3.13], [0.98, 10.66, 6.91], [10.17, 6.05, 0.82], [4.48, 4.07, 6.53], [9.69, 0.46, 0.26], [7.69, 8.42, 5.25], [0.24, 9.39, 1.57], [7.51, 6.17, 0.43], [2.84, 2.88, 2.54], [4.96, 3.96, 9.19], [8.65, 6.54, 6.45], [5.71, 2.29, 2.89], [10.28, 9.83, 9.06], [10.18, 5.76, 8.79], [10.7, 3.28, 7.66], [2.01, 4.61, 8.49], [4.43, 0.18, 6.66], [9.31, 1.49, 8.79], [8.01, 4.61, 8.55], [2.76, 9.78, 4.92], [10.0, 6.32, 3.47], [8.18, 7.84, 8.85], [6.96, 10.68, 9.88], [5.65, 9.01, 8.36], [0.36, 8.85, 4.43], [10.66, 3.27, 10.35], [3.19, 2.98, 10.79], [1.42, 1.35, 4.24], [3.84, 2.21, 4.81], [7.77, 3.67, 6.21], [6.09, 6.24, 7.2], [0.6, 8.06, 10.35], [3.21, 9.05, 7.24], [10.12, 8.72, 6.75]], "Si": [[6.89, 1.24, 3.07], [10.71, 2.39, 8.97], [2.93, 1.64, 3.63], [4.04, 9.64, 5.92], [7.9, 2.14, 5.66], [2.95, 7.21, 3.57], [3.28, 3.15, 6.0], [5.2, 2.38, 9.56]]}}, "density": {"method": "The volume that VASP's r²SCAN+rVV10 gave after the learned potential's quench.", "known_error": "It was 4% from the measured density (root mean square) in 45 oxide glasses and dense films.", "g_per_cm3": 7.76}, "thermal_conductivity": {"method": "Calculated by the harmonic theory of Allen and Feldman, in r²SCAN+rVV10 without spin, by our plane-wave PAW DFT code. That relaxed the cell's atoms again at its volume, to 0.003 eV/Å, and found its force constants by perturbation theory, at 500 eV and Γ. They were interpolated to 4×4×4 wavevectors, with the long-ranged forces of the Born charges. A mode's diffusivity sums its couplings to the others by the heat flux, and we gave that sum's delta function a Gaussian's standard deviation of 1.2 meV, which is four spacings of the lower half of the modes. The modes have Bose–Einstein statistics, and the structure is frozen at every temperature. Anharmonicity, the long free paths of sound waves, any electrons' heat and a film's interfaces are left out.", "known_error": "It usually reads low, and it failed its check on films. For about 55 bulk oxide glasses at room temperature, it gave a median 0.8 of the measured value, and 0.65 to 1.1 for eight in ten. About a quarter of those were measured as diffusivities, which we multiplied by our own heat capacities. For 19 oxide and nitride films the median was 0.8 too, but that range was 0.5 to 1.6, and it predicted the changes between one laboratory's films no better than assuming none. In–Zn and In–Ga–Zn oxides read 0.45 to 0.75, and no oxide of Hf or Zr could be checked. Other temperatures are nearly unchecked, and the cold values can be much lower still, as Si₃N₄'s was at 100 K.", "at_300_k_w_per_m_k": 0.715, "along_x_y_and_z_at_300_k_w_per_m_k": [0.696, 0.702, 0.747], "by_temperature_w_per_m_k": {"100 K": 0.347, "150 K": 0.481, "200 K": 0.584, "250 K": 0.66, "300 K": 0.715, "400 K": 0.785, "500 K": 0.825, "600 K": 0.85}}, "dielectric_response": {"method": "Perturbation theory in r²SCAN+rVV10 by our DFT code, on a shifted 2×2×2 mesh, with the ions' part from the harmonic modes at Γ. One soft mode can dominate that part in a cell.", "known_error": "These weren't themselves checked against measurements. In 356 oxide cells both constants were a median 2% above those of a method in VASP, whose static constant erred by about 25% against measured oxides. That one was 1.6 to 1.8 times too high for five of nine films with much La or Zr, and only 0.4 to 0.6 of the four highest measured constants, those of Nb₂O₅, SrTa₂O₆, LaLuO₃ and a bismuth borate.", "electronic_dielectric_constant": 3.83, "static_dielectric_constant": 15.4, "mean_born_charges_e": {"Hf": 4.89, "O": -2.29, "Si": 3.57}}, "run_times": ["r²SCAN+rVV10 relaxation, perturbation theory with a field and Allen–Feldman sums in our DFT code (102 atoms): 745 s on 16 vCPUs (AMD EPYC)."]}